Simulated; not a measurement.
{"formula": "Fe6Rh5Pt", "space_group": "P2/m", "property": "plasma frequency and Fermi velocity", "method": {"name": "r²SCAN", "program": "The DFT code and BoltzTraP2 26.3.1", "known_error": "In our tests on 28 metals, its plasma frequencies missed the measured ones by 13% in the median and were mostly too high, most of all in the magnets Fe and FeSn, at 1.7 and 2.6 times the measured."}, "notes": ["BoltzTraP2 interpolated the bands from 7257 irreducible k-points. The sums over the Fermi surface are at 300 K, without spin–orbit coupling. The plasma frequency is Drude's, unscreened. All electrons are taken to have one mean free path λ, which isn't calculated. Correlations that make electrons heavier are left out.", "These are the figures of the magnetic order that is given, and can change much with that order.", "The remaining notes are on the crystal's structure and ground state.", "r²SCAN puts the magnetic metals Cr, Fe and Co too low in energy beside many of their compounds, so one that has been made can seem unstable, most of all where that element is among its competing phases.", "The magnetic orders were compared without spin–orbit coupling, which is strong on Rh, and can change which is lowest.", "r²SCAN can give a metal moments that are too large, or that the real one lacks, and can choose the wrong order."], "values": {"plasma_frequency_eV": 5.17, "rms_fermi_velocity_1e5_m_per_s": 4.44, "resistivity_times_mean_free_path_1e-16_ohm_m2": 11.6, "lowest_plasma_frequency_eV": 5.06, "highest_plasma_frequency_eV": 5.23, "resistivity_times_mean_free_path_along_best_axis_1e-16_ohm_m2": 10.4, "resistivity_times_mean_free_path_along_worst_axis_1e-16_ohm_m2": 13.1, "spin_polarisation_of_current_percent": 58}, "structure": {"cell": {"a": 4.306, "b": 5.869, "c": 6.648, "beta": 104.88}, "sites": [["Fe", "2i", 0, 0.248, 0], ["Fe", "4o", 0.3175, 0.2487, 0.6658], ["Rh", "1d", 0.5, 0, 0], ["Rh", "2m", 0.181, 0, 0.3354], ["Rh", "2n", 0.1854, 0.5, 0.3363], ["Pt", "1e", 0.5, 0.5, 0]], "relaxed_in": "r²SCAN", "starting_structure": "a calculated one from the Alexandria database"}, "ground_state": {"method": "r²SCAN", "program": "dft", "energy_above_hull_meV_per_atom": 31, "magnetic_order": "ferromagnetic"}, "notes_on_the_results": {"notes": ["The plasma frequency is 5.23 eV at 6° from the normal to the ab plane, 5.22 along b and 5.06 at 6° from a, with a root mean square of 5.17.", "The resistivity times λ is 10.4 × 10⁻¹⁶ Ω m² along b, 11.6 along [10−1] and 13.1 at 24° from [101], with a harmonic mean of 11.6.", "The mean plasma frequency is 4.59 eV for the majority spin and 2.38 eV for the minority spin, which add in squares. In these sums the two spins have 0.10 and 0.60 states per eV and atom, with root-mean-square velocities of 10.5 and 2.20 × 10⁵ m/s. With one relaxation time, the current's spin polarisation is 58%, in favour of the majority spin."]}, "run_times": {"this_property": ["r²SCAN single point with band energies, 48 runs (12 atoms, 576 k-points, spin-polarised): from 31 s (bands at 160 k-points) to 2.2 min (bands at 303 k-points) on 16 vCPUs, summing to 41 min.", "BoltzTraP2, band interpolation and Boltzmann transport, 4 runs (12 atoms): from 44 s (18 bands, 342 irreducible k-points) to 62 s (19 bands, 2,568 irreducible k-points) on 4 vCPUs (AMD EPYC), summing to 3.4 min.", "BoltzTraP2, band interpolation and Boltzmann transport (12 atoms, 19 bands, 7,257 irreducible k-points): 3.5 min on 32 vCPUs (AMD EPYC).", "Together these used 13 vCPU-hours."]}}